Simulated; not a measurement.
{"title": "W dissolved in NbAl₃", "series": ["Guests in NbAl₃, on the Al site", "Guests in NbAl₃, on the Nb site", "W in intermetallic compounds, on a host atom's site"], "method": "Plane-wave PAW DFT in our DFT code, in a neutral periodic cell of the ideal crystal, of fixed size, at 0 K, with no zero-point energy or spin–orbit coupling. The learned potential PET-OMat-S 1.0 proposed starting structures, and gives none of the values. r²SCAN relaxed them with quicker settings: a 2×2×2 k-mesh, a smearing of 0.2 eV, coarser grids, larger cores for a host's late metals, and plane waves that fade out around 390 eV. r²SCAN's energies are single points at those structures, on a 6×6×5 mesh (interpolated from a coarser one) with that cutoff at 390 eV and a search for lower electronic and magnetic states, and are extrapolated from a smearing of 0.1 eV to none. PBEsol, RPBE and optB86b-vdW gave single points on the coarse mesh, with spin only where r²SCAN has moments and with those structures stretched to each one's own lattice, and take r²SCAN's correction for the mesh.", "definitions": "A solution energy is that of putting one guest atom in the crystal, and is positive where that costs energy. The guest comes from body-centred cubic W. A removed host atom goes to a reservoir at either of two limits. Each is where the host meets that pure element (body-centred cubic Nb; face-centred cubic Al) or, if that comes first, where the other element's vacancies cost nothing. Each method has its own limits, which are named as in r²SCAN. These are outer bounds, which ignore antisites, the host's other compounds and any that the guest would form. A relaxation volume is by how much the defect would swell the crystal at a fixed shape (which the bulk modulus also assumes), from the cell's pressure. The strain energy is roughly what that swelling would take off the solution energy, and hasn't been taken off. A route's highest saddle includes the making of any vacancy, and so is its activation energy in equilibrium, along its easiest direction. Routes and sites that aren't listed aren't compared, and may be lower.", "known_errors": "These solution energies haven't been checked against measurements. In compounds, activation energies were on average 51% off the measured ones, and 9 of 10 were too high. That misses our mark for the values. In tests, a final mesh 1.6 times as dense moved 9 solution energies by 0.03 eV on average (0.9% of their size, and 0.06 eV at most). Cells of twice the size moved 15 solution energies by 0.05 eV on average (1.4% of their size, and 0.19 eV at most). VASP in our DFT code's place moved 9 solution energies by 0.01 eV on average (0.3% of their size, and 0.03 eV at most).", "doubts": ["Some of these results are doubtful; see the notes after them."], "host": {"name": "NbAl₃", "structure": "TiAl₃ type", "space_group": "I4/mmm (139)", "r²SCAN lattice constants, Å": [3.835, 3.835, 8.579], "r²SCAN bulk modulus, GPa": 136, "supercell": "108 sites, at least 11.5 Å from their images", "formation energy, eV per atom": {"r²SCAN": -0.48, "PBEsol": -0.42, "RPBE": -0.42, "optB86b-vdW": -0.42}, "r²SCAN mean Bader charges, e": {"Nb": -0.58, "Al": 0.19}, "r²SCAN chemical potentials, in eV from the pure elements'": {"Nb-rich": {"Nb": 0.0, "Al": -0.64}, "Al-rich": {"Nb": -1.93, "Al": 0.0}}}, "sites": {"on the Nb site": {"solution energy, eV": {"against pure Nb": {"r²SCAN": 1.07, "PBEsol": 1.06, "RPBE": 1.08, "optB86b-vdW": 1.04}, "Nb-rich": {"r²SCAN": 1.07, "PBEsol": 1.06, "RPBE": 1.08, "optB86b-vdW": 1.04}, "Al-rich": {"r²SCAN": -0.85, "PBEsol": -0.63, "RPBE": -0.6, "optB86b-vdW": -0.64}}, "agreement": "r²SCAN, PBEsol, RPBE and optB86b-vdW put its value against pure Nb from 1.04 to 1.08 eV, a spread of 4% of r²SCAN's value.", "in r²SCAN": {"guest's nearest atoms' distances, Å": {"Al": [2.7, 2.7, 2.7, 2.7, 2.87, 2.87, 2.87, 2.87, 2.87, 2.87, 2.87, 2.87]}, "guest's Bader charge, e": -3.12, "guest's Bader volume, Å³": 31.9, "guest's moment, μB": 0.0, "relaxation volume, Å³": -4.7, "those distances in the perfect crystal, Å": {"Al": [2.71, 2.71, 2.71, 2.71, 2.88, 2.88, 2.88, 2.88, 2.88, 2.88, 2.88, 2.88]}, "guest's distance from the site, Å": 0.0, "largest move of a host atom, Å": 0.02, "strain energy of the fixed cell, eV": 0.01, "atoms around the guest (x y z from it, Å)": "Al 1.91 1.91 0.00; Al -1.91 -1.91 0.00; Al -1.91 1.91 0.00; Al 1.91 -1.91 0.00; Al 0.00 -1.91 -2.14; Al 0.00 -1.91 2.14; Al -1.91 0.00 -2.14; Al 0.00 1.91 -2.14; Al 0.00 1.91 2.14; Al -1.91 0.00 2.14; Al 1.91 0.00 2.14; Al 1.91 0.00 -2.14"}}, "on the Al site": {"solution energy, eV": {"against pure Al": {"r²SCAN": 2.36, "PBEsol": 2.31, "RPBE": 2.21, "optB86b-vdW": 2.28}, "Nb-rich": {"r²SCAN": 1.71, "PBEsol": 1.74, "RPBE": 1.65, "optB86b-vdW": 1.72}, "Al-rich": {"r²SCAN": 2.36, "PBEsol": 2.31, "RPBE": 2.21, "optB86b-vdW": 2.28}}, "agreement": "r²SCAN, PBEsol, RPBE and optB86b-vdW put its value against pure Al from 2.21 to 2.36 eV, a spread of 6% of r²SCAN's value.", "in r²SCAN": {"guest's nearest atoms' distances, Å": {"Nb": [2.75, 2.75, 2.75, 2.75], "Al": [2.86, 2.86, 2.86, 2.86, 2.86, 2.86, 2.86, 2.86]}, "guest's Bader charge, e": -1.47, "guest's Bader volume, Å³": 23.7, "guest's moment, μB": 0.43, "relaxation volume, Å³": 2.9, "those distances in the perfect crystal, Å": {"Nb": [2.71, 2.71, 2.71, 2.71], "Al": [2.88, 2.88, 2.88, 2.88, 2.88, 2.88, 2.88, 2.88]}, "guest's distance from the site, Å": 0.0, "largest move of a host atom, Å": 0.04, "strain energy of the fixed cell, eV": 0.0, "atoms around the guest (x y z from it, Å)": "Nb -1.94 1.94 0.00; Nb 1.94 -1.94 0.00; Nb 1.94 1.94 0.00; Nb -1.94 -1.94 0.00; Al 0.00 1.91 -2.13; Al -1.91 0.00 -2.13; Al 0.00 1.91 2.13; Al -1.91 0.00 2.13; Al 0.00 -1.92 -2.13; Al 1.92 0.00 -2.13; Al 0.00 -1.91 2.13; Al 1.92 0.00 2.13", "each Wyckoff site's energy over the lowest, with the quicker settings, eV": [["2b", 0.0], ["4d", 0.21]]}}}, "compared": {"Nb-rich": {"lowest of these sites": {"r²SCAN": "Nb site", "PBEsol": "Nb site", "RPBE": "Nb site", "optB86b-vdW": "Nb site"}, "each route's highest saddle over the guest on its lowest site, eV": {"by Al vacancies": {"r²SCAN": 3.12, "PBEsol": 2.98, "RPBE": 2.66, "optB86b-vdW": 2.84}}}, "Al-rich": {"lowest of these sites": {"r²SCAN": "Nb site", "PBEsol": "Nb site", "RPBE": "Nb site", "optB86b-vdW": "Nb site"}, "each route's highest saddle over the guest on its lowest site, eV": {"by Al vacancies": {"r²SCAN": 6.33, "PBEsol": 5.81, "RPBE": 5.45, "optB86b-vdW": 5.64}}}}, "notes_on_the_results": {"doubts": ["The route by Al vacancies has doubts, which its own record lists."]}, "run_times": ["r²SCAN relaxation of the perfect supercell, in our DFT code (108 atoms): 38 s on 16 vCPUs (AMD EPYC).", "r²SCAN single points at the full cutoff, on the fine mesh with a search for lower electronic states, and on the coarse mesh, in our DFT code, 3 runs (108 atoms): 24 to 27 s each on one H100.", "single points in PBEsol, RPBE, optB86b-vdW, in our DFT code, 3 runs (108 atoms): 11 to 26 s each on one H100.", "relaxations of a reference crystal or molecule in each functional, in our DFT code, 8 runs (1 to 4 atoms): 4 to 50 s each on 8 vCPUs (AMD EPYC, Intel Xeon).", "a search for single sites' forms with the learned potential PET-OMat-S 1.0, which only proposes structures, 2 runs (108 atoms): 57 to 104 s each on 4 vCPUs (AMD EPYC, Intel Xeon).", "r²SCAN relaxations of one site, in our DFT code, 2 runs (108 atoms): 99 to 367 s each on 8 vCPUs (AMD EPYC 9755)."]}